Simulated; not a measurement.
{"formula": "Sc5Ru", "space_group": "C2/m", "property": "plasma frequency and Fermi velocity", "method": {"name": "r²SCAN", "program": "The DFT code and BoltzTraP2 26.3.1", "known_error": "In our tests on 28 metals, its plasma frequencies missed the measured ones by 13% in the median and were mostly too high, most of all in the magnets Fe and FeSn, at 1.7 and 2.6 times the measured."}, "notes": ["BoltzTraP2 interpolated the bands from 1586 irreducible k-points. The sums over the Fermi surface are at 300 K, without spin–orbit coupling. The plasma frequency is Drude's, unscreened. All electrons are taken to have one mean free path λ, which isn't calculated. Correlations that make electrons heavier are left out.", "These are the figures of the magnetic order that is given, and can change much with that order.", "The remaining notes are on the crystal's structure and ground state.", "r²SCAN can give a metal moments that are too large, or that the real one lacks, and can choose the wrong order."], "structure": {"cell": {"a": 11.196, "b": 3.312, "c": 7.728, "beta": 111.51}, "sites": [["Sc", "2a", 0, 0, 0], ["Sc", "4i", 0.3355, 0, 0.2106], ["Sc", "4i", 0.3651, 0, 0.6309], ["Ru", "2c", 0, 0, 0.5]], "relaxed_in": "r²SCAN", "starting_structure": "a calculated one from the Alexandria database"}, "values": {"plasma_frequency_eV": 1.91, "rms_fermi_velocity_1e5_m_per_s": 1.99, "resistivity_times_mean_free_path_1e-16_ohm_m2": 29.3, "lowest_plasma_frequency_eV": 1.61, "highest_plasma_frequency_eV": 2.16, "resistivity_times_mean_free_path_along_best_axis_1e-16_ohm_m2": 24.3, "resistivity_times_mean_free_path_along_worst_axis_1e-16_ohm_m2": 36.1}, "ground_state": {"method": "r²SCAN", "program": "dft", "energy_above_hull_meV_per_atom": 33, "magnetic_order": "antiferromagnetic"}, "notes_on_the_results": {"notes": ["The plasma frequency is 2.16 eV along b, 1.92 at 15° from c and 1.61 at 15° from the normal to the bc plane, with a root mean square of 1.91. On their own k-mesh, these sums have 0.78 states per eV and atom at the Fermi level.", "The resistivity times λ is 24.3 × 10⁻¹⁶ Ω m² along b, 29.8 at 18° from c and 36.1 at 18° from the normal to the bc plane, with a harmonic mean of 29.3."]}, "run_times": {"this_property": ["r²SCAN single point with band energies, 9 runs (12 atoms, 400 k-points, spin-polarised): from 45 s (bands at 84 k-points) to 2.4 min (bands at 320 k-points) on 16 vCPUs, summing to 13 min.", "BoltzTraP2, band interpolation and Boltzmann transport, 4 runs (12 atoms, 16 bands): from 4 s (226 irreducible k-points) to 17 s (1,586 irreducible k-points) on 4 vCPUs (AMD EPYC), summing to 34 s.", "Together these used 3.4 vCPU-hours."]}}